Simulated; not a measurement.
{"formula": "Sc2RuSn", "space_group": "P4/mmm", "property": "band gap", "method": {"name": "HSE06, without phonons or spin–orbit coupling", "program": "dft", "known_error": "In our tests HSE06 closed several narrow gaps, of up to 0.3 eV, and an optical one of 0.75 eV. A zero can also be false where the real crystal has a lower symmetry."}, "structure": {"cell": {"a": 3.227, "c": 7.58}, "sites": [["Sc", "2g", 0, 0, 0.2034], ["Ru", "1c", 0.5, 0.5, 0], ["Sn", "1d", 0.5, 0.5, 0.5]], "relaxed_in": "r²SCAN", "starting_structure": "a calculated one from the Alexandria database"}, "values": {"band_gap_eV": 0.0, "band_gap_with_spin_orbit_eV": null}, "ground_state": {"method": "r²SCAN", "program": "dft", "energy_above_hull_meV_per_atom": 34, "band_gap_eV": 0.0, "band_gap_with_spin_orbit_eV": 0.0, "magnetic_order": "none"}, "notes_on_the_results": {"notes": ["HSE06 with spin–orbit coupling wasn't run, since so plain a metal would have no gap with it either."]}, "run_times": {"this_property": ["HSE06 single point with band energies (4 atoms, 216 k-points, bands at 7 k-points): 10 s on 16 vCPUs (AMD EPYC)."]}}